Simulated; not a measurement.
{"formula": "Eu", "space_group": "Im-3m", "property": "sound speeds, the Debye temperature, and rough estimates of the thermal conductivity", "method": {"name": "Christoffel's equation for sound, starting from the crystal as relaxed in BLYP", "program": "dft", "run_in": "BLYP", "by_quantity": ["Debye temperature, longitudinal speed of sound, transverse speed of sound: BLYP, from the elastic constants"], "in_general": "The elastic constants, from strained cells in the ground state's own method, give the speeds and the Debye temperature. Cahill's model gives the conductivity of a glass, and Slack's formula a rough one for the crystal, with no scattering calculated and the anharmonicity guessed from Poisson's ratio. In our test on 51 measured crystals, with r²SCAN's elastic constants, Slack's was typically off by a factor of 2.6, either way. The ground state's own program gives the stresses. Our own scripts fit the elastic constants to them, and apply the published formulas.", "as_run": ["These figures are from a single magnetic domain's constants, so the speeds along each axis depend on which domain that is."]}, "values": {"longitudinal_sound_speed_of_a_polycrystal_in_km/s": 2.03, "shear_sound_speed_of_a_polycrystal_in_km/s": 1.17, "Debye_mean_of_the_sound_speeds_in_km/s": 1.21, "highest_sound_speed_in_any_direction_in_km/s": 2.48, "lowest_sound_speed_in_any_direction_in_km/s": 0.57, "acoustic_impedance_of_a_polycrystal_in_MRayl": 11.6, "Debye_temperature_from_the_elastic_constants_in_K": 102, "least_lattice_thermal_conductivity_at_300_K_by_Cahill's_model_in_W/(m_K)": 0.19, "lattice_thermal_conductivity_at_300_K_by_Slack's_formula_in_W/(m_K)": null}, "structure": {"cell": {"a": 4.458}, "sites": [["Eu", "2a", 0, 0, 0]], "relaxed_in": "BLYP", "starting_structure": "a measured one from the Crystallography Open Database"}, "notes_on_the_results": {"notes": ["Sound, from the elastic constants by the DFT code's BLYP: in a polycrystal 2.03 km/s lengthwise and 1.17 in shear, from a bulk modulus of 13.1 GPa, a shear modulus of 7.8 GPa and a density of 5.70 g/cm³. Its acoustic impedance is 11.6 MRayl.", "The three waves' speeds in km/s are 1.75, 1.69 and 1.66 along a; 1.69, 1.68 and 1.67 along b. Over all directions they range from 0.57 to 2.48.", "Debye temperature: 102 K, from a mean speed of 1.21 km/s, which is over the single crystal's directions and weights the slowest waves most.", "Cahill's model gives 0.19 W/(m K) at 300 K for the conductivity that its lattice would have as a glass, which is roughly the least that it could have.", "In BLYP it is a metal, whose electrons carry and scatter heat, so Slack's estimate is left out.", "Its magnetic order has less symmetry than the crystal. These figures are from a single magnetic domain's constants, so the speeds along each axis depend on which domain that is."]}, "run_times": {"this_calculation": ["BLYP relaxation in a fixed cell for the elastic constants, 7 runs (4 atoms, 2,166 k-points, spin-polarised): from 43 s (1 step) to 3.7 min (3 steps) on 16 vCPUs, summing to 14 min."]}}